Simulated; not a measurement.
{"material": "amorphous SiO₂/largely crystalline HfO₂ with an oxide layer of 75% Sr and 25% La", "family": "dipole layers between amorphous silica and largely crystalline hafnia", "design": {"dopant": "La", "codopant": "Sr", "share": 75}, "added_cations_1e14_per_cm2": {"La": 1.81, "Sr": 5.44}, "method": "Learned potentials made this structure. NEP89 quenched the two films, and PET-MAD relaxed them, and then, with every mass set to 25 u, melted the middle of the stack at 5000 K, held it at 3200 K for 4.5 ps, cooled it to 1400 K in 9 ps and then to 100 K, and relaxed it. r²SCAN at 500 eV (PAW, Γ point, dipole correction) then relaxed it for up to 12 steps, towards 0.12 eV/Å. Atoms tagged 0 stayed where the potentials put them, and those tagged 2 moved as one body. The undoped stacks' and crystalline oxides' values were calculated beforehand in the DFT code, with the same PAW files. A threshold shift is the vacuum step of a blank, which is the same stack with a layer of HfO₂, less this stack's.", "check_against_measurements": "This method missed its check: for six elements, differences between mean shifts were 0.32 V off, where 0.25 was allowed and predicting no change gives 0.44. That supports a large change's direction, and not its size. The other quantities are unchecked. Measured with Sr alone, in other stacks: the most negative of five caps of unknown dose (Kirsch et al., Applied Physics Letters, 2008), whose shifts were 0.25 to 0.6 V in size (Sivasubramani et al., VLSI Symposium 2007).", "limits": "There is no silicon channel, gate metal or fixed charge, and the layer was put at the interface by hand. The potentials have no explicit long-range electrostatics. PET-MAD's energies favour large dipoles more than r²SCAN's do, so it probably exaggerates differences between layers. The slab's free faces can set its gap. The melt's height is fixed by an assumed volume for each oxide, which the added thickness mostly repeats.", "note": "This is one small glass. Its step scatters from glass to glass by 0.6 to 1.2 V, depending on the layer, so only the mean of many is a prediction. A state's shares are as the DFT code divides it among the atoms, and another division would give other shares.", "zero_of_the_shifts": "The blank only adds HfO₂ to HfO₂, which should shift nothing, yet its vacuum step lies 0.26 ± 0.05 V from that of the stack with no layer, for an unknown cause. So the zero of these shifts is unsure by about that much, and those from the blank were mostly more negative than the measured ones.", "threshold_shift_of_all_cells_V": {"mean": -1.017, "standard_error": 0.077, "cells": 128, "mean_from_the_stack_with_no_layer": -0.752}, "r2SCAN": {"vacuum_step_hafnia_less_silica_eV": -2.086, "slab_gap_eV": 3.144, "highest_filled_state_shares": {"O": 0.94, "Si": 0.05, "Hf": 0.0, "Sr": 0.01, "La": 0.0}, "lowest_empty_state_shares": {"O": 0.39, "Si": 0.0, "Hf": 0.61, "Sr": 0.0, "La": 0.0}, "threshold_shift_V": 0.72, "largest_force_left_eV_per_angstrom": 0.102, "dopants": {"La": {"effective_coordination_number": 5.84, "oxygen_bond_angstrom": 2.471, "share_of_its_oxygens_on_Si": 0.67, "share_of_its_oxygens_on_Hf": 0.58}, "Sr": {"effective_coordination_number": 5.16, "oxygen_bond_angstrom": 2.533, "share_of_its_oxygens_on_Si": 0.81, "share_of_its_oxygens_on_Hf": 0.23}}, "Si_O_Si_bridges": 38, "oxygens_on_one_Si": 19, "O_O_bonds": 0}, "structure_from_the_learned_potentials": {"cell_angstrom": [10.5, 10.5, 29.0], "elements": "O O O O O Si Si O Si Si Si Si O O O O O O Si O O O Si O Si Si O Si Si O O O O O O Si O O O O Si O O O O Si Si Si O O O Si Si Si O O O O O O O Si O O O Si O O Si Si O O Hf O O O Hf Hf O O O O Hf O O Hf O O Hf O Hf O O O Hf O O O O O Hf Hf O O O O O O O Hf O O O O O O O Hf Hf Hf Hf O O O O O Hf O O Hf Hf O O Hf Hf O O Hf Hf O Hf Hf O O Sr Sr O La O O Sr Sr O La O O O O Sr O Sr", "tags": "00011101110100101100001110110011101000110001010010101100001001111000111112211211212111211122221112222112222221121112112221112222221211211211122111111111111111111", "positions_angstrom": [[0.65, 7.372, 8.497], [7.923, 1.244, 8.726], [8.606, 9.774, 5.713], [3.362, 10.342, 14.026], [2.629, 10.425, 11.333], [6.03, 4.528, 10.286], [7.054, 9.508, 6.156], [9.28, 9.572, 14.931], [8.272, 2.803, 9.029], [8.503, 8.356, 15.731], [3.577, 5.791, 7.088], [9.828, 9.23, 13.358], [9.646, 9.429, 8.021], [1.666, 3.479, 5.161], [8.505, 9.504, 12.483], [0.365, 2.667, 7.259], [0.947, 2.682, 14.305], [1.723, 4.084, 10.483], [6.63, 6.561, 6.891], [2.725, 1.775, 6.782], [2.504, 6.864, 6.489], [7.392, 6.573, 8.336], [2.404, 9.783, 12.85], [0.787, 1.563, 10.914], [10.016, 3.284, 13.753], [6.426, 0.661, 8.463], [5.809, 0.26, 9.868], [0.401, 3.096, 10.756], [10.016, 9.482, 6.452], [9.395, 3.806, 5.388], [9.685, 3.187, 9.695], [6.473, 5.764, 11.08], [4.082, 6.215, 13.58], [0.58, 0.2, 6.27], [8.711, 2.439, 14.27], [1.262, 1.297, 7.272], [8.175, 3.65, 7.701], [7.003, 2.709, 5.462], [7.017, 3.322, 9.998], [4.887, 1.15, 18.139], [0.353, 3.848, 6.112], [1.536, 0.612, 8.701], [5.041, 6.431, 7.18], [5.236, 8.139, 11.909], [3.737, 4.37, 6.342], [3.999, 7.212, 12.326], [5.783, 1.675, 5.771], [3.136, 2.977, 5.777], [10.192, 3.495, 12.145], [4.432, 2.27, 5.044], [2.659, 8.168, 12.668], [7.929, 3.869, 6.115], [3.037, 5.012, 10.065], [1.402, 0.213, 10.274], [6.676, 9.743, 7.728], [6.801, 7.912, 5.986], [5.627, 1.62, 7.406], [6.175, 0.134, 5.329], [3.249, 6.233, 11.104], [0.434, 5.36, 6.729], [0.163, 8.031, 6.036], [10.124, 8.426, 9.271], [0.52, 9.377, 10.282], [0.809, 10.059, 13.32], [9.0, 7.782, 10.172], [0.928, 6.899, 6.942], [2.892, 5.455, 8.519], [7.207, 5.324, 6.004], [7.153, 2.468, 14.926], [1.529, 3.355, 15.743], [4.486, 4.152, 10.073], [2.112, 4.822, 15.488], [10.299, 2.686, 18.504], [1.522, 0.194, 21.943], [10.266, 8.3, 23.953], [8.417, 3.758, 18.138], [6.765, 7.675, 18.36], [3.269, 1.611, 22.426], [1.546, 6.666, 18.356], [10.355, 9.349, 20.134], [6.77, 0.241, 23.898], [3.356, 4.067, 20.02], [10.267, 6.859, 22.43], [4.972, 6.503, 18.032], [2.754, 2.409, 16.329], [8.438, 5.11, 19.838], [5.017, 7.974, 22.139], [9.71, 7.833, 16.709], [1.479, 10.497, 19.789], [6.2, 1.446, 14.11], [5.018, 9.447, 23.528], [8.529, 5.446, 21.944], [3.268, 0.242, 23.899], [8.515, 7.972, 22.142], [3.231, 2.646, 18.457], [3.237, 1.401, 20.216], [10.326, 1.388, 20.314], [6.764, 8.3, 23.956], [5.018, 2.725, 22.136], [6.77, 5.49, 23.898], [5.018, 4.197, 23.527], [1.584, 5.256, 19.819], [8.388, 6.334, 18.238], [10.271, 5.491, 23.903], [3.268, 5.492, 23.901], [3.269, 8.302, 23.954], [8.529, 0.194, 21.944], [1.52, 5.444, 21.944], [10.27, 0.24, 23.901], [10.274, 7.873, 18.664], [10.225, 6.58, 20.267], [8.519, 2.723, 22.141], [3.176, 9.354, 19.951], [5.411, 8.982, 18.915], [7.977, 7.066, 14.907], [1.518, 7.972, 22.143], [6.71, 6.596, 20.216], [3.218, 7.989, 18.436], [3.267, 6.862, 22.428], [6.766, 6.861, 22.43], [1.519, 9.447, 23.529], [3.348, 6.6, 20.229], [6.715, 3.97, 19.981], [10.221, 4.096, 19.967], [5.023, 0.198, 21.943], [10.27, 3.05, 23.951], [8.519, 9.446, 23.528], [6.767, 3.051, 23.952], [1.521, 2.722, 22.139], [1.521, 4.196, 23.528], [8.695, 0.065, 19.888], [3.271, 3.05, 23.953], [1.358, 9.133, 18.171], [5.003, 5.198, 19.728], [6.768, 1.613, 22.428], [5.024, 3.72, 18.077], [6.746, 1.094, 20.135], [8.522, 4.196, 23.528], [4.847, 0.086, 19.869], [8.271, 8.842, 19.011], [6.792, 2.478, 18.413], [10.27, 1.609, 22.427], [5.02, 5.447, 21.942], [1.421, 1.296, 18.254], [6.188, 10.472, 12.193], [4.571, 5.096, 15.65], [3.637, 9.026, 16.773], [5.218, 10.472, 15.964], [10.29, 7.692, 13.3], [1.608, 3.848, 18.369], [6.646, 8.163, 9.776], [1.501, 10.431, 15.95], [7.108, 8.811, 16.54], [8.791, 5.167, 16.112], [6.927, 1.863, 16.458], [8.691, 1.283, 18.345], [9.86, 4.846, 14.143], [6.822, 4.056, 15.113], [1.473, 6.054, 13.492], [0.056, 3.266, 16.53], [8.275, 6.804, 12.425]]}, "structure_after_r2SCAN": {"cell_angstrom": [10.5, 10.5, 29.0], "elements": "O O O O O Si Si O Si Si Si Si O O O O O O Si O O O Si O Si Si O Si Si O O O O O O Si O O O O Si O O O O Si Si Si O O O Si Si Si O O O O O O O Si O O O Si O O Si Si O O Hf O O O Hf Hf O O O O Hf O O Hf O O Hf O Hf O O O Hf O O O O O Hf Hf O O O O O O O Hf O O O O O O O Hf Hf Hf Hf O O O O O Hf O O Hf Hf O O Hf Hf O O Hf Hf O Hf Hf O O Sr Sr O La O O Sr Sr O La O O O O Sr O Sr", "tags": "00011101110100101100001110110011101000110001010010101100001001111000111112211211212111211122221112222112222221121112112221112222221211211211122111111111111111111", "positions_angstrom": [[0.65, 7.372, 8.497], [7.923, 1.244, 8.726], [8.606, 9.774, 5.713], [3.313, 10.615, 13.972], [2.635, 10.561, 11.29], [6.016, 4.561, 10.326], [7.054, 9.508, 6.156], [9.157, 9.948, 14.767], [8.248, 2.814, 9.029], [8.333, 8.8, 15.615], [3.577, 5.791, 7.088], [9.779, 9.481, 13.247], [9.646, 9.429, 8.021], [1.666, 3.479, 5.161], [8.512, 9.764, 12.304], [0.365, 2.667, 7.259], [0.796, 2.991, 14.298], [1.68, 4.178, 10.524], [6.63, 6.561, 6.891], [2.725, 1.775, 6.782], [2.504, 6.864, 6.489], [7.392, 6.573, 8.336], [2.386, 9.977, 12.811], [0.748, 1.633, 10.897], [9.867, 3.556, 13.693], [6.426, 0.661, 8.463], [5.787, 0.284, 9.856], [0.36, 3.168, 10.745], [10.016, 9.482, 6.452], [9.395, 3.806, 5.388], [9.66, 3.222, 9.671], [6.483, 5.801, 11.098], [4.05, 6.398, 13.504], [0.58, 0.2, 6.27], [8.571, 2.738, 14.258], [1.262, 1.297, 7.272], [8.175, 3.65, 7.701], [7.003, 2.709, 5.462], [6.98, 3.345, 9.99], [4.664, 1.659, 18.064], [0.353, 3.848, 6.112], [1.536, 0.612, 8.701], [5.041, 6.431, 7.18], [5.221, 8.28, 11.812], [3.737, 4.37, 6.342], [3.977, 7.383, 12.253], [5.783, 1.675, 5.771], [3.136, 2.977, 5.777], [10.088, 3.588, 12.091], [4.432, 2.27, 5.044], [2.664, 8.368, 12.652], [7.929, 3.869, 6.115], [3.008, 5.088, 10.084], [1.374, 0.277, 10.268], [6.676, 9.743, 7.728], [6.801, 7.912, 5.986], [5.627, 1.62, 7.406], [6.175, 0.134, 5.329], [3.185, 6.379, 11.059], [0.434, 5.36, 6.729], [0.163, 8.031, 6.036], [10.144, 8.445, 9.271], [0.534, 9.409, 10.286], [0.792, 10.266, 13.259], [9.031, 7.792, 10.182], [0.928, 6.899, 6.942], [2.892, 5.455, 8.519], [7.207, 5.324, 6.004], [6.995, 2.858, 14.828], [1.361, 3.781, 15.673], [4.454, 4.23, 10.17], [1.943, 5.229, 15.35], [10.069, 3.175, 18.412], [1.283, 0.71, 21.836], [10.028, 8.815, 23.846], [8.197, 4.243, 18.036], [6.543, 8.172, 18.227], [3.03, 2.126, 22.319], [1.312, 7.152, 18.272], [10.115, 9.863, 20.044], [6.532, 0.756, 23.79], [3.148, 4.578, 19.925], [10.028, 7.375, 22.322], [4.747, 7.005, 17.938], [2.594, 2.869, 16.282], [8.205, 5.615, 19.724], [4.779, 8.489, 22.032], [9.518, 8.337, 16.638], [1.245, 11.002, 19.685], [6.072, 1.827, 13.988], [4.78, 9.962, 23.421], [8.291, 5.961, 21.836], [3.03, 0.757, 23.792], [8.277, 8.487, 22.034], [3.021, 3.139, 18.381], [2.994, 1.905, 20.121], [10.085, 1.9, 20.21], [6.526, 8.815, 23.848], [4.779, 3.241, 22.029], [6.531, 6.006, 23.791], [4.78, 4.712, 23.419], [1.356, 5.745, 19.718], [8.141, 6.816, 18.106], [10.033, 6.006, 23.796], [3.03, 6.007, 23.794], [3.031, 8.817, 23.846], [8.291, 0.709, 21.836], [1.282, 5.959, 21.837], [10.032, 0.755, 23.794], [10.038, 8.386, 18.588], [9.973, 7.085, 20.17], [8.28, 3.238, 22.034], [2.95, 9.866, 19.846], [5.217, 9.481, 18.838], [7.829, 7.482, 14.817], [1.279, 8.488, 22.035], [6.489, 7.1, 20.107], [2.986, 8.476, 18.358], [3.028, 7.377, 22.321], [6.527, 7.376, 22.322], [1.28, 9.962, 23.421], [3.122, 7.111, 20.135], [6.488, 4.465, 19.88], [9.991, 4.607, 19.86], [4.785, 0.714, 21.836], [10.032, 3.565, 23.843], [8.28, 9.961, 23.421], [6.528, 3.566, 23.845], [1.283, 3.238, 22.032], [1.282, 4.711, 23.421], [8.451, 0.562, 19.783], [3.032, 3.566, 23.845], [1.13, 9.62, 18.093], [4.787, 5.708, 19.624], [6.529, 2.128, 22.32], [4.81, 4.228, 17.973], [6.516, 1.605, 20.042], [8.283, 4.711, 23.42], [4.618, 0.58, 19.765], [8.036, 9.338, 18.913], [6.562, 2.967, 18.316], [10.031, 2.125, 22.319], [4.781, 5.962, 21.835], [1.176, 1.783, 18.143], [6.189, 10.662, 12.151], [4.427, 5.427, 15.589], [3.411, 9.513, 16.713], [4.977, 10.947, 15.83], [10.221, 7.939, 13.294], [1.39, 4.331, 18.298], [6.666, 8.204, 9.75], [1.273, 10.811, 15.842], [6.933, 9.274, 16.397], [8.645, 5.596, 15.983], [6.679, 2.326, 16.369], [8.462, 1.769, 18.239], [9.682, 5.146, 13.962], [6.72, 4.461, 14.96], [1.387, 6.274, 13.256], [-0.12, 3.764, 16.446], [8.249, 6.927, 12.406]]}, "run_times": ["melt and quench of 2 cells with the learned potential PET-MAD, 64 runs (161 atoms): 2,054 to 5,359 s each on 4 vCPUs (AMD EPYC, Intel Xeon).", "r²SCAN relaxation, 128 runs (161 atoms): 134 to 1,491 s each on 16 vCPUs (AMD EPYC, Intel Xeon).", "HSE06 single point, 4 runs (161 atoms): 350 to 534 s each on 16 vCPUs (AMD EPYC)."]}